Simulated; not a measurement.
{"formula": "Sn3Se3S", "space_group": "P2_1/m", "property": "orbital make-up of the electronic states", "method": {"name": "r²SCAN+rVV10, with Löwdin's projections of the states", "program": "our DFT code", "known_error": "In our tests on 61 crystals, our DFT code and VASP agreed within 0.05 eV on a centre and 1 point on a share nine times in ten, but another choice of orbitals often changes a share by 10 to 60% of itself, and typically moves a centre by 0.1 eV, or by 0.3 for an early metal's d and 0.7 for a metal's p."}, "notes": ["Our DFT code projects the states on free atoms' orbitals, made orthogonal by Löwdin's method, and our own script averages over energy, so counts and shares are approximate.", "A shell's centre is the mean energy of the middle 80% of its filled states, over all its element's atoms, and its marks are the means around their 10% and 90% points. Its count includes its share of the bonds, so a formally empty shell has one too.", "Energies are from the Fermi level, and states are counted down to −17 eV. A shell may have gaps between its marks, so its centre is a mean and needn't be a level. Weight in a distant band can pull a mark far out, and the centre too.", "Densities of states are of both spins, and are converged to about 5%, except beside narrow peaks and in dips. Those at the Fermi level are averaged over about 0.1 eV, so beside a steep edge they take in its tail.", "The rest of the states lies in shells that aren't named, such as most elements' outer s, or in no orbital, as between the atoms.", "These states are calculated without spin–orbit coupling, which would split Se 4p and Sn 5p."], "caution": "The crystal's structure or ground state is in some doubt; see the notes after the results.", "values": {"filled_shells": {"Sn 5s": {"electrons_per_atom": 1.6, "centre_eV": -6.63, "lower_mark_eV": -11.0, "upper_mark_eV": -1.5}, "Sn 5p": {"electrons_per_atom": 1.9, "centre_eV": null, "lower_mark_eV": null, "upper_mark_eV": -1.8}, "Se 4p": {"electrons_per_atom": 4.5, "centre_eV": -3.01, "lower_mark_eV": -6.3, "upper_mark_eV": -1.3}, "S 3p": {"electrons_per_atom": 4.6, "centre_eV": -3.74, "lower_mark_eV": -7.3, "upper_mark_eV": -1.5}}, "states_at_the_fermi_level_per_eV_per_atom": 0.021, "mean_states_per_eV_per_atom_in_ranges_from_the_fermi_level": {"−1.5 to 0 eV": 0.33, "−0.3 to 0 eV": 0.037, "0 to 0.3 eV": 0.039, "0 to 1.5 eV": 0.22}, "shares_at_the_fermi_level_percent": {"Se 4p": 51, "Sn 5s": 29, "Sn 5p": 12, "S 3p": 2, "the rest": 6}, "states_at_the_fermi_level_per_eV_per_atom_of_its_element": {"Sn 5s": 0.014, "Sn 5p": 0.006, "Se 4p": 0.025, "S 3p": 0.003}}, "structure": {"cell": {"a": 8.949, "b": 3.948, "c": 10.568, "beta": 100.88}, "sites": [["Sn", "2e", 0.0535, 0.25, 0.2684], ["Sn", "2e", 0.6278, 0.25, 0.4466], ["Sn", "2e", 0.6583, 0.25, 0.9295], ["Se", "2e", 0.1454, 0.25, 0.9958], ["Se", "2e", 0.1686, 0.25, 0.5565], ["Se", "2e", 0.5543, 0.25, 0.1566], ["S", "2e", 0.7424, 0.25, 0.7088]], "relaxed_in": "r²SCAN+rVV10", "starting_structure": "a calculated one from the Alexandria database"}, "ground_state": {"method": "r²SCAN+rVV10", "program": "our DFT code", "energy_above_hull_meV_per_atom": 34, "magnetic_order": "none"}, "notes_on_the_results": {"notes": ["Part of Sn 5p lies far down, among the s bands, which pull its lower mark down to −13.6 eV, and can pull its centre too, which comes out at −4.99 eV, so neither is given as a value.", "Within 1.5 eV of the Fermi level the density of states, per eV and atom and averaged over about 0.1 eV, is highest (0.87) at the lower end of that range. Within 1.5 eV of the Fermi level it is lowest (0.015) at +0.05 eV.", "The remaining notes are on the crystal's structure and ground state.", "The ground state's bands, in r²SCAN+rVV10, touch or overlap only slightly, and that functional can close a real gap."]}, "run_times": {"this_property": ["Our DFT code, r²SCAN+rVV10 single point with density of states (14 atoms, 144 k-points, 952-point k-mesh for the density of states): 74 s on 16 vCPUs (AMD EPYC)."]}}